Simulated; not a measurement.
{"formula": "Co2FeV3(PO4)6", "space_group": "P1", "property": "band gap and magnetic moments under pressure", "method": {"name": "r²SCAN+U (U = 2.3 eV on Co, 2.5 eV on Fe and 1 eV on V), from cells of slightly less and more volume with the shape and atoms relaxed, at 0 K", "program": "dft", "known_error": "In our tests of r²SCAN on nine mostly stiff crystals without moments, the gap's dE/d ln V was on average 1.0 eV from the measured one and its dE/dP 7 meV per GPa, though a soft crystal's error per GPa can be many times that, and those tests say nothing of a magnet's slopes."}, "notes": ["The remaining notes are on the crystal's structure and ground state.", "In our tests on oxides, the gap in r²SCAN with a U missed measured ones by 0.5 eV on average, and was about as often too wide as too narrow.", "r²SCAN+U can choose the wrong magnetic order, or give one to a crystal that really has none.", "With a U, an order of the d orbitals can distort a crystal far more than it really does."], "caution": "Some of these results are doubtful; see the notes after them.", "values": {"gap_slope_with_pressure_meV_per_GPa": null, "gap_slope_with_log_volume_eV": null, "least_direct_gap_slope_with_log_volume_eV": null, "log_moment_slope_with_log_volume": null, "hydrostatic_bulk_modulus_GPa": null}, "structure": {"cell": {"a": 8.396, "b": 8.411, "c": 8.417, "alpha": 60.92, "beta": 60.94, "gamma": 60.93}, "sites": [["Co", "1a", 0, 0, 0], ["Co", "1a", 0.4997, 0.4998, 0.4987], ["Fe", "1a", 0.3571, 0.3569, 0.3563], ["V", "1a", 0.1433, 0.1432, 0.1442], ["V", "1a", 0.6393, 0.6426, 0.6404], ["V", "1a", 0.8562, 0.8559, 0.8563], ["P", "1a", 0.0424, 0.7502, 0.4576], ["P", "1a", 0.2492, 0.5439, 0.9569], ["P", "1a", 0.4563, 0.0434, 0.7502], ["P", "1a", 0.5436, 0.9565, 0.2485], ["P", "1a", 0.7508, 0.4569, 0.044], ["P", "1a", 0.9569, 0.2497, 0.5437], ["O", "1a", 0.0046, 0.1795, 0.3826], ["O", "1a", 0.0612, 0.9142, 0.2594], ["O", "1a", 0.0855, 0.7416, 0.937], ["O", "1a", 0.1133, 0.3138, 0.5089], ["O", "1a", 0.1803, 0.3825, 0.0033], ["O", "1a", 0.239, 0.591, 0.4488], ["O", "1a", 0.2575, 0.0619, 0.914], ["O", "1a", 0.3128, 0.5102, 0.113], ["O", "1a", 0.3823, 0.0037, 0.1776], ["O", "1a", 0.4088, 0.5546, 0.7593], ["O", "1a", 0.4481, 0.2387, 0.5906], ["O", "1a", 0.4919, 0.885, 0.688], ["O", "1a", 0.5072, 0.1139, 0.3116], ["O", "1a", 0.5529, 0.7601, 0.4066], ["O", "1a", 0.5918, 0.447, 0.2407], ["O", "1a", 0.6161, 0.9959, 0.8225], ["O", "1a", 0.6915, 0.4907, 0.8854], ["O", "1a", 0.7418, 0.9389, 0.0847], ["O", "1a", 0.7596, 0.4093, 0.5529], ["O", "1a", 0.8218, 0.6176, 0.9972], ["O", "1a", 0.8836, 0.6892, 0.4917], ["O", "1a", 0.915, 0.2582, 0.0654], ["O", "1a", 0.9384, 0.0856, 0.7411], ["O", "1a", 0.9946, 0.8224, 0.6173]], "relaxed_in": "r²SCAN+U (U = 2.3 eV on Co, 2.5 eV on Fe and 1 eV on V)", "starting_structure": "a calculated one from the Alexandria database"}, "ground_state": {"method": "r²SCAN+U", "program": "dft", "energy_above_hull_meV_per_atom": 12, "band_gap_eV": 0.35, "magnetic_order": "ferrimagnetic", "kind_of_order_is_decided_in_this_method": false}, "notes_on_the_results": {"notes": ["Those differ slightly, which adds to the error of any difference between the runs, and can by itself fail a check.", "Under pressure the cell's shape doesn't follow smoothly, so the numbers that follow may be far off, and don't count as results. With 1% less and more volume (steps of 0.01 in ln V), and the shape and atoms relaxed, in the same magnetic order, the pressure changes by +2.76 and −1.71 GPa, which is a bulk modulus of 223 GPa. Each 1% of volume changes a by 1.14%, b by 0.40% and c by −0.32%, and the angles too. The r²SCAN+U gap changes by −3 meV when squeezed and by +36 meV when stretched. Those make no single slope. The squeezed side alone gives a dE/d ln V of 0.31 eV and the stretched side 3.61, and neither counts as a result. The least direct gap changes by −2 meV when squeezed and by +44 meV when stretched. Those make no single slope. The squeezed side alone gives a dE/d ln V of 0.21 eV and the stretched side 4.35, and neither counts as a result. The integral of the spin density's size, which is 0.42 μB per atom, changes by −0.04% when squeezed and by +0.17% when stretched, so d ln m/d ln V is 0.11. The net moment doesn't change.", "Its elastic constants didn't settle whether the structure is mechanically stable, and these results are for it with its symmetry kept.", "The remaining notes are on the crystal's structure and ground state.", "The crystal's structure is within 0.1 Å of space group R3.", "The crystal's relaxation began in space group R3 with 36 atoms in the primitive cell, and didn't keep that symmetry.", "The magnetic order is undecided, since the lowest states are too close to rank with confidence.", "The gap depends on the order: in r²SCAN+U and on the same k-points, another state, with opposed spins and no net moment, has a gap that is 0.07 eV wider."]}, "run_times": {"this_property": ["r²SCAN+U relaxation in a fixed cell, 10 runs (36 atoms, 5×5×5 k-mesh, spin-polarised): from 11 min (4 steps) to 45 min (11 steps) on 16 vCPUs (AMD EPYC), summing to 3.9 h.", "r²SCAN+U relaxation in a fixed cell, with its SCF unconverged (36 atoms, 5×5×5 k-mesh, spin-polarised): 16 min on 16 vCPUs (AMD EPYC).", "r²SCAN+U relaxation in a fixed cell (36 atoms, 5×5×5 k-mesh, spin-polarised, 16 steps): 2.3 h on 32 vCPUs (AMD EPYC).", "r²SCAN+U single point with band energies, 3 runs (36 atoms, 5×5×5 k-mesh, bands at 54 k-points, spin-polarised): 2.5 to 12 min each on 16 vCPUs (AMD EPYC), summing to 22 min.", "Together these used 146 vCPU-hours."]}}